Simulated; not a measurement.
{"formula": "LaAuZnP2", "space_group": "P3m1", "property": "effective masses", "method": {"name": "r²SCAN without spin–orbit coupling or phonons, as the bare bands' conductivity masses, averaged over each edge's carriers at 300 K", "program": "The DFT code and BoltzTraP2 26.3.1", "known_error": "Our tests don't cover masses that fail their checks, or that are from a gap under 0.1 eV."}, "notes": ["Carrier masses, by BoltzTraP2 on the DFT code's bands in r²SCAN without spin–orbit coupling, whose gap is 0.09 eV. They are averaged over the carriers in all of a band edge's valleys at 300 K, with one relaxation time. The figures in these notes are only a guide, and aren't given as values.", "The remaining notes are on the crystal's structure and ground state.", "The ground state's two gaps alone don't show whether spin–orbit coupling has inverted the bands."], "caution": "Some of these results are doubtful; see the notes after them.", "values": {"electron_mass_mₑ": null, "hole_mass_mₑ": null}, "structure": {"cell": {"a": 4.189, "c": 6.857}, "sites": [["La", "1a", 0, 0, 0], ["Au", "1b", "1/3", "2/3", 0.3318], ["Zn", "1c", "2/3", "1/3", 0.6159], ["P", "1b", "1/3", "2/3", 0.7302], ["P", "1c", "2/3", "1/3", 0.2534]], "relaxed_in": "r²SCAN", "starting_structure": "a calculated one, made by putting other elements into a structure from the Materials Project or the Crystallography Open Database and relaxing it with the learned potential PET-OMat"}, "ground_state": {"method": "r²SCAN", "program": "dft", "energy_above_hull_meV_per_atom": 36, "magnetic_order": "none"}, "notes_on_the_results": {"notes": ["Electrons, whose edge lies at L: 0.37 mₑ in the ab plane and 0.26 along c, with a harmonic mean of 0.33. Their density-of-states mass, with all bands and valleys, is 1.27 mₑ. At the edge's own wavevector, the next band lies 1.43 eV higher. Among the states within 0.1 eV of the edge, that vertical distance falls to about 0.78 eV.", "Holes, whose edge lies at Γ: 0.18 mₑ in the ab plane and 0.61 along c, with a harmonic mean of 0.24. Their density-of-states mass, with all bands and valleys, is 0.53 mₑ. Two bands meet at the edge.", "With a gap under 0.1 eV the masses are unsure, since a slight error in the levels could close it, or change a light mass greatly.", "The remaining notes are on the crystal's structure and ground state.", "In r²SCAN, a gap as narrow as this crystal's is often half the real one, or less."]}, "run_times": {"this_property": ["r²SCAN single point with band energies, 5 runs (5 atoms, 288 k-points): from 12 s (bands at 72 k-points) to 26 s (bands at 320 k-points) on 4 vCPUs (AMD EPYC), summing to 99 s.", "BoltzTraP2, band interpolation and Boltzmann transport (5 atoms, 3 bands, 532 irreducible k-points): 6 s on 4 vCPUs (Intel Xeon).", "Together these used 7.0 vCPU-minutes."]}}